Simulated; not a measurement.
{"formula": "Cu3NbSe2S2", "space_group": "Cmm2", "property": "electronic permittivity and Born charges", "method": {"name": "HSE06 perturbation theory, with the ions held, on the structure from r²SCAN", "program": "dft", "known_error": "In our tests of HSE06 on 19 crystals without moments, the electronic permittivity was typically 2% from the measured one, and at worst 35% too low."}, "notes": ["The indices and the reflectance, at normal incidence, hold well below the gap and above the vibrations, and the polarisability is by Clausius and Mossotti's relation. A single permittivity is a mean over directions, and the single index and the reflectance follow from the mean electronic permittivity. The principal indices are listed lowest first, and the birefringence is their spread.", "Tensors have x along a and y in the plane of a and b, and a Born tensor is that of the atom at its site's listed position, with a row for each direction of the field. An element's sites are numbered in the structure's order.", "The structure's stability wasn't tested in HSE06.", "The remaining notes are on the crystal's structure and ground state.", "r²SCAN puts Cu's and Ag's filled d levels too high, so such a compound's gap is typically 0.6 to 1.1 eV too narrow, and can close."], "structure": {"cell": {"a": 7.763, "b": 8.004, "c": 5.568}, "sites": [["Cu", "2a", 0, 0, 0], ["Cu", "4c", 0.25, 0.25, 0.4815], ["Nb", "2a", 0, 0, 0.4952], ["Se", "4d", 0.2585, 0, 0.7445], ["S", "4e", 0, 0.2344, 0.2519]], "relaxed_in": "r²SCAN", "starting_structure": "a calculated one from the Materials Project"}, "values": {"electronic_permittivity": 5.89, "refractive_index": 2.43, "principal_refractive_indices": [2.41, 2.417, 2.454], "birefringence": 0.043, "reflectance_below_the_gap": 0.173, "electronic_polarisability_Å3_per_formula_unit": 25.6, "electronic_permittivity_tensor": [[6.02, 0, 0], [0, 5.81, 0], [0, 0, 5.84]], "born_charges_e": [{"site": "Cu1", "mean": 0.28, "tensor": [[0.4, 0, 0], [0, 0.34, 0], [0, 0, 0.1]]}, {"site": "Cu2", "mean": 0.28, "tensor": [[0.16, -0.1, 0], [-0.17, 0.32, 0], [0, 0, 0.37]]}, {"site": "Nb", "mean": 2.16, "tensor": [[2.07, 0, 0], [0, 2.23, 0], [0, 0, 2.17]]}, {"site": "Se", "mean": -0.7, "tensor": [[-1.15, 0, -0.64], [0, -0.3, 0], [-0.63, 0, -0.67]]}, {"site": "S", "mean": -0.8, "tensor": [[-0.24, 0, 0], [0, -1.31, 0.71], [0, 0.72, -0.84]]}]}, "ground_state": {"method": "r²SCAN", "program": "dft", "energy_above_hull_meV_per_atom": 0, "magnetic_order": "none"}, "run_times": {"this_property": ["HSE06 single point (8 atoms, 32 k-points): 16 s on 16 vCPUs (AMD EPYC).", "HSE06 DFPT permittivity and Born charges with their ground state (8 atoms, 32 k-points, further k-points of its own for the field's response): 2.2 min on 16 vCPUs (AMD EPYC).", "Together these used 39 vCPU-minutes."]}}